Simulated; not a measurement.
{"property": "hyperfine couplings of a paramagnetic defect, as ESR and ENDOR would see them", "host": "cubic BN", "formula": "BN", "defect": "an interstitial N", "symbol": "N_i", "charge": 1, "spin_S": "1", "method": "Every coupling is calculated by DFT, and not measured, in the plane-wave PAW program VASP 6.6.1 (a patched build), with the tensors as in Szász, Hornos, Marsman and Gali (Phys. Rev. B 88, 075202). Each is under its method's name: the screened hybrid HSE06; DD-PBE0, an unscreened hybrid with a share of 1/ε∞ = 0.224 of exact exchange (with ε∞ from r²SCAN in our DFT code); the meta-GGA r²SCAN; or the GGA PBEsol. With less exact exchange a trapped carrier tends to spread further. The cell has 216 sites, on r²SCAN's lattice from our DFT code, with the Γ point alone, a cutoff of 400 eV and the PAW files B and N. The starting structure and the spin came from an earlier search over sites, shapes and spins, in r²SCAN and HSE06 in our DFT code. HSE06 relaxed it at that spin, aiming at forces under 0.05 eV/Å. Each method was then made self-consistent at that one structure and spin, from HSE06's orbitals. The contact term includes VASP's perturbative term for the core's polarisation at B and N, which VASP finds with a GGA's potential in every method. The calculation is scalar-relativistic, with no spin–orbit coupling, and so has no g shift and no orbital term. It has no vibrations either. Nuclear spins, moments and abundances are from EasySpin's table, after Stone (IAEA INDC(NDS)-0658 and 0650).", "lab_check": "For nuclei other than transition-metal guests' own, the method passed its check against 73 measured couplings of 45 centres: HSE06's median error in a coupling's size was 7%, with 65 within 30%. DD-PBE0's was 7%, r²SCAN's 10% and PBEsol's 19%. HSE06's median error in 16 measured quadrupole couplings' sizes was 8%, and 58 of 71 centres had the point group of their source's model. Signs weren't checked, and many of the measured values were read from abstracts or from others' tables. Another 8 measured centres have no finished calculation.", "known_error": "In tests in HSE06 on a few centres, the largest coupling of the atom with the most spin changed by up to 7% in a cell twice as large (5 centres, in SiC, AlN, Si₃N₄ and HfO₂), by up to 3% with a higher cutoff and finer grids (9 centres), and by under 1% when relaxed further (10). In the first two of those tests, weaker couplings changed by up to 11% and 6%. All of those were at the Γ point. For five more centres in smaller cells of InGaZnO₄, In₂O₃ and ZnO, three of them at a mean-value point, the higher cutoff and finer grids changed none by over 4%. In narrower gaps the spin reaches further, and the errors are larger: for Se⁺ in Si, in PBEsol, 512 sites on a mesh changed the nearest Si's coupling by about 20%, and a weaker one by over a factor of two. Each PAW file was tested on a few small radicals or free ions, against all-electron X2C in PySCF in the same functional, with the coupling's operator by our own code. Each isotope below has VASP's error in a for the worst test with s-like spin, and for the worst with pure p or d spin, whose a comes from polarisation alone, where there was such a test. Those errors are percentages of the all-electron HSE06 value, and a positive one lies on the side away from zero. With p or d spin, much of r²SCAN's and PBEsol's difference from HSE06 in a is this error in the core's treatment, so b and the atoms' spins compare the functionals more fairly. The field gradients weren't tested in that way. Quadrupole couplings of B, Zn, Ga, Ge and In may be somewhat off. Searching 47 defects again, with three times the random moves, found a state that was over 0.1 eV lower at 5 of their 154 stable charges (3%), all in oxides.", "definitions": "Couplings are for H = S·A·I, with the state's whole spin S, and include the sign of the isotope's magnetic moment. The isotropic part a is the contact term. The axial part b is half of the dipolar principal value of largest size, so an axial tensor has a + 2b along its axis and a − b across it. At g = 2, 28.0 MHz splits a line by 1 mT. Vzz is the electric field gradient's principal value of largest size, and η is |Vxx − Vyy|/|Vzz|. In the methods other than HSE06, b and Vzz are from the principal values whose axes lie nearest to HSE06's. An atom's spin is the net spin, in electrons, of all the space that is nearer to it than to any other atom, so a vacancy's is shared among its neighbours. The parts by angular momentum are those within its PAW sphere, which misses much of a diffuse orbital and can take in some of a neighbour's. Places are in Å from the defect's middle. They and the axes are in the Cartesian frame of the primitive cell below. A small v is a vacancy.", "structure_in_HSE06": {"in_words": "One N lies 0.62 Å from a 4-fold site of N, with 1 N at 1.24 Å and 2 B at 1.49 Å. Of the host's other atoms, these have drawn apart: B–N from 1.56 to 2.24 Å and B–N from 1.56 to 2.24 Å.", "atoms_as_element_x_y_z_spin": ["N 0.00 0.00 0.62 0.74", "N 0.00 0.00 -0.62 0.74", "B 0.99 -0.99 1.12 0.03", "B -0.99 0.99 1.12 0.03"]}, "spin_on_all_atoms_by_element": {"HSE06": {"B": 0.19, "N": 1.81}, "DD-PBE0": {"B": 0.2, "N": 1.8}, "r²SCAN": {"B": 0.19, "N": 1.81}, "PBEsol": {"B": 0.26, "N": 1.74}}, "isotopes": {"¹⁴N": {"I": "1", "γ/2π_MHz/T": 3.078, "Q_barn": 0.02044, "natural_abundance_percent": 99.632, "tests_on_radicals": {"with s-like spin": {"all_electron_a_in_HSE06_MHz": 127, "VASP's_error_percent": {"HSE06": 2, "r²SCAN": 13, "PBEsol": 5}}, "with pure p spin": {"all_electron_a_in_HSE06_MHz": 26.2, "VASP's_error_percent": {"HSE06": 6, "r²SCAN": 67, "PBEsol": 22}}, "VASP's_error_in_b_in_HSE06_percent": 3}}, "¹¹B": {"I": "3/2", "γ/2π_MHz/T": 13.663, "Q_barn": 0.04059, "natural_abundance_percent": 80.1, "tests_on_radicals": {"with s-like spin": {"all_electron_a_in_HSE06_MHz": 375, "VASP's_error_percent": {"HSE06": 1, "r²SCAN": 2, "PBEsol": 4}}, "with pure p spin": {"all_electron_a_in_HSE06_MHz": -22.0, "VASP's_error_percent": {"HSE06": 99, "r²SCAN": -81, "PBEsol": 5}}, "VASP's_error_in_b_in_HSE06_percent": 2}}}, "about_the_shells": "No symmetry was imposed on the runs. The approximate point group has those of the crystal's operations that keep the nearby atoms within 0.07 Å (0.2 Å in a flexible network, if its bonds match), and the main spins and their couplings within 15%, in HSE06 or on a mesh if one was run. Spins and tensors are averaged over it, since the supercell and its k-point often have less symmetry than the defect. Where they split like nuclei by more than that, the group found is too low. A shell is the nuclei of one element that lie about as far from the defect's middle and whose principal values match within about 5% of the largest, by symmetry or by chance. Its values are their mean, and its place, neighbours and axis are those of one of them. Only the defect's own atoms, those with the most spin and the most strongly coupled are given, and none that lies nearly as close to the defect's image in the next cell. The values are for one frozen structure, whose spin can be gathered on fewer atoms than ESR finds. A real centre that hops or tunnels between like distortions shows their average, and one on another of the host's sites may differ.", "approximate_point_group": "D2d", "shells": [{"nucleus": "¹⁴N", "count": 2, "role": "the defect's own and the one with the most spin in HSE06", "place_Å": "0.00 0.00 0.62", "neighbours": "1 N at 1.24 Å and 2 B at 1.49 Å", "spin_on_each_atom": {"HSE06": 0.738, "DD-PBE0": 0.733, "r²SCAN": 0.727, "PBEsol": 0.674}, "spin_in_its_sphere_in_HSE06": {"s": 0.019, "p": 0.557}, "isotropic_a_MHz": {"HSE06": 13.1, "DD-PBE0": 12.3, "r²SCAN": 24.5, "PBEsol": 6.68}, "core's_part_of_a_in_HSE06_MHz": -22.9, "axial_b_MHz": {"HSE06": 18.7, "DD-PBE0": 18.6, "r²SCAN": 18.8, "PBEsol": 16.3}, "principal_values_in_HSE06_MHz": [50.6, -10.3, -0.84], "axis_of_b_in_HSE06": "0.71 0.71 0.00", "quadrupole_coupling_eQVzz/h_MHz": {"HSE06": -1.55, "DD-PBE0": -1.51, "r²SCAN": -1.54, "PBEsol": -1.01}, "η_in_HSE06": 0.56}, {"nucleus": "¹¹B", "count": 4, "place_Å": "0.99 -0.99 1.12", "from_the_nearest_atom_with_the_most_spin_Å": 1.49, "neighbours": "4 N at 1.49 to 1.57 Å", "spin_on_each_atom": {"HSE06": 0.031, "DD-PBE0": 0.032, "r²SCAN": 0.03, "PBEsol": 0.041}, "spin_in_its_sphere_in_HSE06": {"s": 0.004, "p": 0.02}, "isotropic_a_MHz": {"HSE06": 8.44, "DD-PBE0": 8.65, "r²SCAN": 8.82, "PBEsol": 10.2}, "core's_part_of_a_in_HSE06_MHz": -1.56, "axial_b_MHz": {"HSE06": 4.39, "DD-PBE0": 4.4, "r²SCAN": 4.35, "PBEsol": 4.32}, "principal_values_in_HSE06_MHz": [17.2, 4.15, 3.95], "axis_of_b_in_HSE06": "-0.60 0.60 -0.53", "quadrupole_coupling_eQVzz/h_MHz": {"HSE06": 1.13, "DD-PBE0": 1.12, "r²SCAN": 1.1, "PBEsol": 0.98}, "η_in_HSE06": 0.57}, {"nucleus": "¹⁴N", "count": 8, "place_Å": "-1.86 0.00 -1.89", "from_the_nearest_atom_with_the_most_spin_Å": 2.25, "neighbours": "4 B at 1.52 to 1.58 Å", "spin_on_each_atom": {"HSE06": 0.038, "DD-PBE0": 0.038, "r²SCAN": 0.04, "PBEsol": 0.043}, "spin_in_its_sphere_in_HSE06": {"s": 0.003, "p": 0.028}, "isotropic_a_MHz": {"HSE06": 4.47, "DD-PBE0": 4.43, "r²SCAN": 4.83, "PBEsol": 4.02}, "core's_part_of_a_in_HSE06_MHz": -1.04, "axial_b_MHz": {"HSE06": 1.35, "DD-PBE0": 1.36, "r²SCAN": 1.43, "PBEsol": 1.45}, "principal_values_in_HSE06_MHz": [7.17, 3.13, 3.1], "axis_of_b_in_HSE06": "0.75 -0.13 0.65", "quadrupole_coupling_eQVzz/h_MHz": {"HSE06": -0.52, "DD-PBE0": -0.52, "r²SCAN": -0.51, "PBEsol": -0.45}, "η_in_HSE06": 0.91}, {"nucleus": "¹¹B", "count": 8, "place_Å": "2.75 -0.91 2.76", "from_the_nearest_atom_with_the_most_spin_Å": 3.6, "neighbours": "4 N at 1.54 to 1.57 Å", "spin_on_each_atom": {"HSE06": 0.008, "DD-PBE0": 0.008, "r²SCAN": 0.009, "PBEsol": 0.01}, "spin_in_its_sphere_in_HSE06": {"s": 0.001, "p": 0.005}, "isotropic_a_MHz": {"HSE06": 2.79, "DD-PBE0": 2.84, "r²SCAN": 3.32, "PBEsol": 3.28}, "core's_part_of_a_in_HSE06_MHz": -0.39, "axial_b_MHz": {"HSE06": 0.73, "DD-PBE0": 0.74, "r²SCAN": 0.78, "PBEsol": 0.82}, "principal_values_in_HSE06_MHz": [4.25, 2.09, 2.03], "axis_of_b_in_HSE06": "0.64 -0.49 0.60", "quadrupole_coupling_eQVzz/h_MHz": {"HSE06": -0.21, "DD-PBE0": -0.21, "r²SCAN": -0.21, "PBEsol": -0.2}, "η_in_HSE06": 0.04}, {"nucleus": "¹¹B", "count": 4, "place_Å": "-0.92 0.92 -2.77", "from_the_nearest_atom_with_the_most_spin_Å": 2.51, "neighbours": "4 N at 1.53 to 1.58 Å", "spin_on_each_atom": {"HSE06": 0.0, "DD-PBE0": 0.0, "r²SCAN": -0.001, "PBEsol": 0.0}, "isotropic_a_MHz": {"HSE06": 0.83, "DD-PBE0": 0.86, "r²SCAN": 0.73, "PBEsol": 1.15}, "core's_part_of_a_in_HSE06_MHz": 0.09, "axial_b_MHz": {"HSE06": 0.88, "DD-PBE0": 0.88, "r²SCAN": 0.87, "PBEsol": 0.83}, "principal_values_in_HSE06_MHz": [2.59, -0.17, 0.07], "axis_of_b_in_HSE06": "0.30 -0.30 0.90", "quadrupole_coupling_eQVzz/h_MHz": {"HSE06": -0.44, "DD-PBE0": -0.44, "r²SCAN": -0.45, "PBEsol": -0.41}, "η_in_HSE06": 0.11}, {"nucleus": "¹¹B", "count": 8, "place_Å": "0.89 2.71 0.91", "from_the_nearest_atom_with_the_most_spin_Å": 2.87, "neighbours": "4 N at 1.55 to 1.59 Å", "spin_on_each_atom": {"HSE06": 0.0, "DD-PBE0": 0.0, "r²SCAN": 0.0, "PBEsol": 0.0}, "spin_in_its_sphere_in_HSE06": {"p": -0.001}, "isotropic_a_MHz": {"HSE06": 0.07, "DD-PBE0": 0.09, "r²SCAN": 0.05, "PBEsol": 0.29}, "core's_part_of_a_in_HSE06_MHz": 0.06, "axial_b_MHz": {"HSE06": 0.75, "DD-PBE0": 0.75, "r²SCAN": 0.74, "PBEsol": 0.71}, "principal_values_in_HSE06_MHz": [1.56, -0.78, -0.58], "axis_of_b_in_HSE06": "0.31 0.93 0.21", "quadrupole_coupling_eQVzz/h_MHz": {"HSE06": -0.29, "DD-PBE0": -0.28, "r²SCAN": -0.29, "PBEsol": -0.27}, "η_in_HSE06": 0.64}, {"nucleus": "¹¹B", "count": 8, "place_Å": "0.91 4.52 -4.52", "from_the_nearest_atom_with_the_most_spin_Å": 6.04, "neighbours": "4 N at 1.55 to 1.56 Å", "spin_on_each_atom": {"HSE06": 0.001, "DD-PBE0": 0.001, "r²SCAN": 0.001, "PBEsol": 0.002}, "spin_in_its_sphere_in_HSE06": {"p": 0.001}, "isotropic_a_MHz": {"HSE06": 0.87, "DD-PBE0": 0.89, "r²SCAN": 1.09, "PBEsol": 1.24}, "core's_part_of_a_in_HSE06_MHz": -0.02, "axial_b_MHz": {"HSE06": 0.07, "DD-PBE0": 0.07, "r²SCAN": 0.08, "PBEsol": 0.08}, "principal_values_in_HSE06_MHz": [1.02, 0.87, 0.73], "quadrupole_coupling_eQVzz/h_MHz": {"HSE06": 0.06, "DD-PBE0": 0.06, "r²SCAN": 0.06, "PBEsol": 0.06}}, {"nucleus": "¹¹B", "count": 4, "place_Å": "2.71 -2.71 0.91", "from_the_nearest_atom_with_the_most_spin_Å": 3.85, "neighbours": "4 N at 1.56 to 1.59 Å", "spin_on_each_atom": {"HSE06": 0.0, "DD-PBE0": 0.0, "r²SCAN": 0.0, "PBEsol": 0.0}, "isotropic_a_MHz": {"HSE06": -0.3, "DD-PBE0": -0.29, "r²SCAN": -0.3, "PBEsol": -0.27}, "core's_part_of_a_in_HSE06_MHz": 0.0, "axial_b_MHz": {"HSE06": 0.33, "DD-PBE0": 0.33, "r²SCAN": 0.33, "PBEsol": 0.32}, "principal_values_in_HSE06_MHz": [-0.66, -0.6, 0.35], "axis_of_b_in_HSE06": "-0.70 0.70 -0.13", "quadrupole_coupling_eQVzz/h_MHz": {"HSE06": 0.36, "DD-PBE0": 0.36, "r²SCAN": 0.37, "PBEsol": 0.34}, "η_in_HSE06": 0.25}], "zero_field_splitting": {"about": "It's for H = D(Sz² − S(S+1)/3) + E(Sx² − Sy²), and has only the electrons' magnetic dipole interaction, in one spin-polarised determinant. That leaves out spin–orbit coupling, which matters beside heavier atoms, or where two spins share one atom or a diatomic. It isn't corrected for spin contamination, which can change it by tens of per cent. A D or an E under about 150 MHz can be wholly the supercell's, and where E is near D/3, D's sign means little. Unless symmetry makes it zero, a small E beside a large D is rough, and is given only as a bound. It missed its check against 8 measured centres in diamond, SiC and h-BN: HSE06's median error in D's size was 42%, with 6 too large, and PBEsol's was 23%.", "D_MHz": {"HSE06": 7799, "DD-PBE0": 7758, "r²SCAN": 8450, "PBEsol": 7338}, "size_of_E_MHz": {"HSE06": 0, "DD-PBE0": 0, "r²SCAN": 0, "PBEsol": 0}, "axis_in_HSE06": "0.00 0.00 1.00"}, "agreement_between_methods": {"about": "Each is against HSE06. The overlap is 1 − Σ|s − s′|/Σ(|s| + |s′|) over all atoms, and is 1 where their spins are the same. The counts and the mean are over the shells above that have a principal value of 5 MHz or more in HSE06, and the mean is of the changes' sizes, in the principal value whose axis lies nearest to that of HSE06's largest. DD-PBE0 has nearly HSE06's share of exact exchange in this host, so their agreement is little test.", "DD-PBE0": {"overlap_of_the_atoms'_spins": 1.0, "shells_with_the_same_sign_of_a": "3 of 3", "same_strongest_shell": true, "mean_change_in_the_largest_principal_value_percent": 1}, "r²SCAN": {"overlap_of_the_atoms'_spins": 0.98, "shells_with_the_same_sign_of_a": "3 of 3", "same_strongest_shell": true, "mean_change_in_the_largest_principal_value_percent": 11}, "PBEsol": {"overlap_of_the_atoms'_spins": 0.94, "shells_with_the_same_sign_of_a": "3 of 3", "same_strongest_shell": true, "mean_change_in_the_largest_principal_value_percent": 12}}, "host_crystal": {"space_group": "F-43m", "primitive_cell_Å": ["1.8049 -1.8049 0.0000", "-1.8049 0.0000 -1.8049", "1.8049 1.8049 0.0000"], "supercell_matrix": [[-3, 0, 3], [-3, 0, -3], [-3, -6, -3]], "nearest_image_Å": 10.8}, "run_times": ["a rough start in PBEsol or PBEsol+U, an HSE06 relaxation, and the couplings in HSE06 and then in the three other methods, in VASP (217 atoms): 3,088 s on 16 vCPUs (AMD EPYC)."]}